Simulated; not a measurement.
{"fragment": "SiH3SiH2", "formula": "Si2H5", "covered_by": "O*, 9 in the cell, or 8.0 a nm²", "face": "Mo(110)", "about": "Part of a network of reactions for the thermal atomic layer deposition of Mo on itself. The slab was cut from the crystal at rev-vdW-DF2's lattice (a = 3.149 Å), and is 6.7 Å thick, with its lowest 50% of atoms held. In rev-vdW-DF2's tests of this slab with Cl, CO and an adatom, a finer k-mesh than the energies' moved an energy of adsorption by up to 0.03 eV (1.5%), a wider cell (where the site was the same) by 0.02 eV (0.8%), and more held layers by 0.02 eV (0.9%), where the percentages are of those energies' mean size. ", "method": "Plane-wave PAW DFT in our DFT code. rev-vdW-DF2 made the structures and vibrations, from starts that learned potentials proposed, and r²SCAN+rVV10, optB88-vdW and RPBE are single points on those structures. optB88-vdW is close kin to rev-vdW-DF2, so their agreement shows little. RPBE has no dispersion, so it binds large fragments too weakly, to the slab and to each other. A star marks what is adsorbed. Energies are electronic, with no zero-point energy unless they say so. PET-MAD ran with D3 dispersion. The slab is Mo64, with its lowest 32 atoms held, in a cell of 1.12 nm² by 22.5 Å, with a dipole correction. Its k-mesh is 2×2 shifted for structures and 3×3 for energies, which are extrapolated from a Gaussian smearing of 0.2 eV. Each energy had a search for lower electronic states. rev-vdW-DF2's also tested for a magnet, and the other methods have spin only where it found one. In a bond or a structure the slab's atoms are marked (s) and the layer's (l), and z is from the slab's highest atom under the layer alone. Atoms count as bonded within 1.22 times the sum of their covalent radii plus 0.1 Å, and hollows of different stacking aren't told apart. Wavenumbers are with the slab held still, so by the reduced mass the stretch of a bond to one of its atoms is too low, by up to about half where that atom is much the lighter. The layer is held still too, so the stretch of a heavy atom's bond to one of its light atoms can be several times too low. The layer's copies are spectators, and whatever the equation names is added to them. Every structure has that same count, which stay whole on the slab but are arranged anew, and its energy is taken against the layer alone, as its own search arranged it, which needn't be the lowest way. What is added can squeeze the spectators into the rest of a small cell, which can cost more than on a wide face at this coverage. Only a metal atom that is added, bare or in a complex, may bond to spectators, and not if one of its ligands is their like. Any other bond to one counts as another species, and so as another step. Whether such a layer would form, or last at a process's temperature, isn't tested here.", "the_layer_alone_in_rev-vdW-DF2": {"copies_by_their_bonds": {"O to 3 Mo": 9}}, "known_errors": ["Against 9 binding energies of H, O and small molecules on Ru, Rh and Ir, derived from measurements, the mean absolute error was 0.33 eV (29% of the mean size) in rev-vdW-DF2, 0.49 (43%) in r²SCAN+rVV10, 0.33 (29%) in optB88-vdW and 0.29 (25%) in RPBE. In rev-vdW-DF2, all of them were too strong. RPBE's error is mostly that of NH₃ and two alkanes, which it binds too weakly or not at all. In rev-vdW-DF2, 7 differences between them of over 0.2 eV (0.61 on average) were 25% off, and 100% had the right sign. So rev-vdW-DF2 missed our pass mark (0.2 eV and 25%, with differences under 50% off and 85% right in sign). Trends between faces are barely tested. No measured case had a halogen, a precursor or a large ligand, or was on Mo or a compound.", "That check is of clean faces. Among spectators only two values were checked, water's binding among O on Ru and CO's barrier to burning among O on Rh (with 0.44 of a layer, against the measured 0.5), and the mean absolute error was 0.18 eV (20% of the mean size) in rev-vdW-DF2, 0.33 (37%) in r²SCAN+rVV10, 0.18 (21%) in optB88-vdW and 0.27 (30%) in RPBE. These are too few for a pass.", "A lower arrangement may exist. A fragment that is no step's reactant has seldom had such a start.", "Of 161 random states and tops on covered faces, a search twice as long from another seed found one lower by over 0.1 eV for 29 (18%), by 1.12 eV at most, and only a higher one for 25. It found one for 1 of the 2 that had none.", "In 14 random cases with no spin in the narrower cells, VASP's r²SCAN+rVV10 gave the saddles' heights over their two ends within 0.008 eV of this program's on average (1.0% of their mean size), and 0.04 eV at worst."], "search": "The learned potential PET-MAD relaxed 72 starts, and then 32 changes to the lowest. Some were set aside, as it bonded to a spectator (13 starts); it broke up (10 starts). Another learned potential relaxed the lowest again. DFT relaxed 5 of the proposed structures.", "reaction": "2 SiH4(g) → SiH3SiH2* + 1.5 H2(g)", "its_energy_eV": {"covered": {"rev-vdW-DF2": -2.05, "r²SCAN+rVV10": -2.34, "optB88-vdW": -1.65, "RPBE": -0.93, "range": "1.41 eV, 81% of their mean size (0.69 eV without RPBE)", "signs": "agree"}, "clean": {"rev-vdW-DF2": -2.25, "r²SCAN+rVV10": -2.47, "optB88-vdW": -2.1, "RPBE": -1.59}}, "rise_from_the_clean_face_eV": {"rev-vdW-DF2": 0.2, "r²SCAN+rVV10": 0.14, "optB88-vdW": 0.45, "RPBE": 0.67, "range": "0.53 eV, 145% of their mean size (0.31 eV without RPBE)", "signs": "agree"}, "in_rev-vdW-DF2": {"bonded": "Si to 3 Mo (×2); H to 1 Mo (×3)", "bonded_on_the_clean_face": "Si to 3 Mo; H to 1 Mo (×2)", "bonds_to_the_slab_Å": {"Si1–Mo(s)": [2.52, 2.52, 2.65], "H2–Mo(s)": [1.93], "Si4–Mo(s)": [2.52, 2.53, 2.72], "H5–Mo(s)": [1.85], "H6–Mo(s)": [1.96]}, "own_bonds_Å": {"Si1–H2": 1.58, "Si1–H3": 1.5, "Si1–Si4": 2.74, "Si4–H5": 1.71, "Si4–H6": 1.6, "Si4–H7": 1.49}, "bader_charge_e": -0.53, "bader_charges_e": {"Si1": 0.98, "H2": -0.58, "H3": -0.59, "Si4": 1.34, "H5": -0.51, "H6": -0.58, "H7": -0.6}, "work_function_eV": {"the_layer_alone": 5.43, "with_it": 5.29}, "wavenumbers_cm-1": "163 187 205 256 315 330 408 441 454 497 545 565 613 1045 1169 1210 1490 1615 1722 2122 2139", "to_the_nearest_spectators_Å": ["H2–O(l) 2.24", "H6–O(l) 2.39", "H5–O(l) 2.60"], "structure_Å": "Si1 0.00 0.00 1.79; H2 0.05 1.58 1.79; H3 0.13 -0.22 3.27; Si4 -2.74 -0.17 1.79; H5 -4.37 -0.63 1.55; H6 -2.79 1.44 1.81; H7 -2.77 -0.41 3.26; Mo(s) -1.32 -0.77 -0.21; Mo(s) 0.59 1.81 -0.05; Mo(s) 1.36 -0.73 -0.19; Mo(s) -4.06 -0.76 -0.27; Mo(s) -2.23 1.78 -0.03; O(l) 0.84 3.54 1.06; O(l) -1.83 3.49 1.06; O(l) -6.37 0.96 1.05"}, "run_times": ["a search for a fragment's layers with the learned potential PET-MAD (89 atoms): 1,288 s on 16 vCPUs (AMD EPYC).", "anneals by molecular dynamics, and relaxations with a learned potential, and not DFT (73 atoms): 126 s on one shared H100.", "relaxations with a learned potential, and not DFT, 2 runs (73 to 80 atoms): 1 s each on one shared H100.", "rev-vdW-DF2 relaxation of a slab in our DFT code, 10 runs (73 to 80 atoms): 36 to 270 s each on 16 vCPUs (AMD EPYC, Intel Xeon).", "rev-vdW-DF2 single point on a slab in our DFT code, with a search for lower electronic states, 3 runs (73 to 80 atoms): 18 to 304 s each on 16 vCPUs (AMD EPYC).", "a search for a fragment's poses with the learned potential PET-MAD (71 atoms): 104 s on 16 vCPUs (AMD EPYC).", "a search for a fragment's poses among spectators with the learned potential PET-MAD (80 atoms): 216 s on 16 vCPUs (Intel Xeon).", "r²SCAN+rVV10 single point on a slab in our DFT code, with a search for lower electronic states, 2 runs (73 to 80 atoms): 95 to 183 s each on 16 vCPUs (AMD EPYC).", "optB88-vdW single point on a slab in our DFT code, with a search for lower electronic states, 2 runs (73 to 80 atoms): 36 to 63 s each on 16 vCPUs (AMD EPYC).", "RPBE single point on a slab in our DFT code, with a search for lower electronic states, 2 runs (73 to 80 atoms): 32 to 37 s each on 16 vCPUs (AMD EPYC).", "rev-vdW-DF2 force constants of an adsorbate by finite differences in our DFT code, 2 runs (80 atoms): 277 to 312 s each on 16 vCPUs (AMD EPYC, Intel Xeon)."]}